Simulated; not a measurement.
{"formula": "YCuZnAs2", "space_group": "P3m1", "property": "second-order optical susceptibility", "method": {"name": "r²SCAN perturbation theory to third order, for the electrons at low frequency with the ions held", "program": "The DFT code, with our own scripts for the figures over directions", "known_error": "The error of these figures isn't known, since our tests against measurement counted no such run."}, "notes": ["The response has local fields but no excitons, and keeps r²SCAN's own gap, which is about 0.2 eV on its k-mesh, though a mesh can miss the band edges.", "Copper's filled 3d levels lie too high in r²SCAN, which often makes the gap far too narrow, so the electrons' response may be several times too large."], "caution": "Some of these results are doubtful; see the notes after them.", "values": {"powder_d_pm_per_V": null, "largest_d_with_pump_and_harmonic_polarised_alike_pm_per_V": null}, "structure": {"cell": {"a": 4.092, "c": 6.717}, "sites": [["Y", "1a", 0, 0, 0], ["Cu", "1b", "1/3", "2/3", 0.3427], ["Zn", "1c", "2/3", "1/3", 0.6059], ["As", "1b", "1/3", "2/3", 0.731], ["As", "1c", "2/3", "1/3", 0.2377]], "relaxed_in": "r²SCAN", "starting_structure": "a calculated one from the Materials Project"}, "ground_state": {"method": "r²SCAN", "program": "dft", "energy_above_hull_meV_per_atom": 9, "magnetic_order": "none"}, "notes_on_the_results": {"notes": ["This run failed a check, so its figures are only in these notes, as calculated, and aren't given as values. In r²SCAN the gap is only 0.20 eV, under our limit of 0.3 eV, below which a response of third order may be far off.", "d = χ⁽²⁾/2 in pm/V, with x along a and z along c: d₂₂ = −318, d₃₁ = +235, d₃₃ = −99.0, and symmetry gives the rest.", "Kurtz and Perry's root mean square over orientations, as for a powder, is 312 pm/V. With the pump and its harmonic polarised alike, d reaches 475 pm/V, at θ = 67° from z and φ = 30° from x.", "The electrons' refractive index at low frequency is 4.072 for light polarised across c and 4.202 along it. Miller's ratio, the powder's d over the cube of the mean susceptibility of 15.9, is 0.077 pm/V. The run bounds its own numerical error at 0.43 pm/V in an entry of d.", "The remaining notes are on the crystal's structure and ground state.", "In r²SCAN, a gap as narrow as this crystal's is often half the real one, or less."]}, "run_times": {"this_property": ["r²SCAN DFPT Raman tensors and χ⁽²⁾ with their ground state (5 atoms, 144 k-points, 2,025-point k-mesh for the density and further k-points of its own for the field's response): 11 min on 16 vCPUs (AMD EPYC)."]}}